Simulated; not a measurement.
{"formula": "Hf5TiFe6", "space_group": "Immm", "property": "magnetic ground state among collinear orders", "method": {"name": "r²SCAN", "program": "dft", "known_error": "On metals of V to Ni other than oxides and halides in our tests, it told rightly whether a magnet has a net moment or is an antiferromagnet in 82 of 96, made strong magnets' net moments 14% too large on average, and gave moments to 13 of 22 that have no magnetic order. Its competing phases and elements may have used any of our builds. Put on one zero, their energies agreed within 0.13 meV per atom in nine of ten, but about one magnetic run in fifty ended in another state."}, "notes": ["The moments are spins alone, and a site's is that within a sphere whose radius is about 0.4 of its atom's shortest bond.", "A label such as Fe1 counts that element's sites, in the structure's order.", "The values with spin–orbit coupling rest on a further run, with no atom moved and the spins started along c. All the others leave it out.", "r²SCAN puts the magnetic metals Cr, Fe and Co too low in energy beside many of their compounds, so one that has been made can seem unstable, most of all where that element is among its competing phases.", "Plain r²SCAN's moments in the antiferromagnetic metals that we tested were about right where the measured ones are large, but 1 to 2 μB too high where those are about 2 μB or less. Plain r²SCAN also gives moments, small or large, to many metals that have no magnetic order."], "caution": "Some of these results are doubtful; see the notes after them.", "values": {"magnetic_order": "antiferromagnetic", "kind_of_order_is_decided_in_this_method": true, "net_moment_μB_per_formula_unit": 0.0, "site_moments_μB": {"Fe1": [0.84, -0.84], "Fe2": [0.84, -0.84]}, "with_spin_orbit": {"sizes_of_spin_moments_μB": {"Fe": 0.85}}, "without_it_on_the_same_k_points": {"sizes_of_spin_moments_μB": {"Fe": 0.86}}, "list_of_orders": [{"order": "spins opposed in none of the Fe1–Fe1 pairs at 3.04 Å, half of the Fe1–Fe2 pairs at 3.07 Å and half of the Fe1–Fe1 pairs at 6.91 Å", "energy_meV_per_magnetic_atom": -5.5}, {"order": "the ground state's order (spins opposed in all of the Fe1–Fe1 pairs at 3.04 Å, none of the Fe1–Fe2 pairs at 3.07 Å and none of the Fe1–Fe1 pairs at 6.91 Å)", "energy_meV_per_magnetic_atom": -3.1}, {"order": "spins opposed in none of the Fe1–Fe1 pairs at 3.04 Å and all at 6.91 Å (0.6 μB on only 1/3 of the Fe)", "energy_meV_per_magnetic_atom": -0.5}, {"order": "parallel spins on Fe1 (0.6 μB on only 1/3 of the Fe)", "energy_meV_per_magnetic_atom": 0}]}, "structure": {"cell": {"a": 4.4, "b": 6.177, "c": 13.203}, "sites": [["Hf", "2a", 0, 0, 0], ["Hf", "4i", 0, 0, 0.336], ["Hf", "4j", 0.5, 0, 0.1673], ["Ti", "2d", 0.5, 0, 0.5], ["Fe", "4h", 0, 0.2447, 0.5], ["Fe", "8l", 0, 0.2531, 0.1641]], "relaxed_in": "r²SCAN", "starting_structure": "a calculated one from the Alexandria database"}, "ground_state": {"method": "r²SCAN", "program": "dft", "energy_above_hull_meV_per_atom": 73}, "notes_on_the_results": {"notes": ["By their coarse meshes of k-points, the list's energies can be several meV off.", "Spins are opposed in all of the Fe1–Fe1 pairs at 3.02 Å and in all of the Fe2–Fe2 pairs at 3.05 Å. The spins form alternating (010) layers, 3.1 Å apart. DFT often gives a metal weak moments that the real one lacks, so this one's may not be real.", "This is the lowest state found from 34 collinear starts. The list's distances and energies, per Fe, are from rougher runs with fewer k-points, on the structure relaxed from parallel spins. With the two compared states relaxed and with the full k-points, this state lies 7.0 meV per Fe below the state whose large Fe spins are parallel. The order that is lowest in the list ends 0.4 meV per Fe above this one. The list leaves out the state without moments, which lies at −0.1."]}}